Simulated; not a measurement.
{"formula": "NaTi5Se8", "space_group": "C2/m", "property": "relaxed structure and formation energy", "method": {"name": "r²SCAN", "program": "dft", "known_error": "On compounds other than oxides and halides in our tests, it missed measured formation enthalpies by 0.06 eV per atom and volumes by 1.6% on average. Its competing phases and elements may have used any of our builds. Put on one zero, their energies agreed within 0.13 meV per atom in nine of ten, but about one magnetic run in fifty ended in another state."}, "notes": ["A learned potential took the relaxation's first steps, and DFT finished it. No distortion of lower symmetry was looked for, except any that an order of spins or orbitals brings, so the crystal may be unstable against one.", "The hull is built from a list of measured and predicted phases of these elements, in the same method. Most of those were relaxed by a learned potential and then loosely by DFT, which in a few left the potential's cell as it was.", "In our tests the cohesive energies of 22 transition metals missed by 0.4 eV per atom on average, and a compound carries its elements' errors in proportion.", "The states at the Fermi level are averaged over about 0.1 eV.", "A label such as Ti1 counts that element's sites, in the structure's order.", "The formation energy is relative to bcc Na, ω-Ti (lower in r²SCAN than its usual form) and trigonal Se.", "Our list of phases has no other structure of this formula, so none was compared.", "Without a U, r²SCAN can turn an insulating sulfide or selenide with moments into a metal, as r²SCAN did GaV₄S₈ in our tests, though most such metals had no gap in HSE06 either.", "r²SCAN can give a metal moments that are too large, or that the real one lacks, and can choose the wrong order."], "caution": "Some of these results are doubtful; see the notes after them.", "values": {"formation_energy_eV_per_atom": -1.357, "energy_above_hull_meV_per_atom": 16, "cohesive_energy_eV_per_atom": 4.55, "band_gap_eV": 0.0, "states_at_fermi_level_per_eV_per_atom": 0.32, "unenhanced_sommerfeld_coefficient_mJ_per_K2_per_mol_of_atoms": 0.77, "density_g_per_cm3": 4.95, "volume_Å3_per_atom": 21.44, "magnetic_order": "ferromagnetic", "kind_of_order_is_decided_in_this_method": false, "net_moment_μB_per_formula_unit": 3.98, "dimensions_of_bonding": 3, "is_polar": false, "nearest_neighbours_Å": {"Ti–Se": 2.48, "Na–Se": 3.34}, "neighbours": {"Na": "10 Se (4 at 3.34, 4 at 3.52 and 2 at 3.61 Å) and 2 Na at 3.62 Å", "Ti1": "6 Se (4 at 2.56 and 2 at 2.62 Å) and 4 Ti at 3.38 Å [TiSe₆ octahedron, angles 85 to 95°]", "Ti2 and Ti3": "6 Se at 2.48 to 2.72 Å and 3 Ti at 3.27 to 3.38 Å [TiSe₆ octahedron, angles 80 to 99°]", "Se1": "4 Ti (1 at 2.48, 2 at 2.56 and 1 at 2.65 Å) and 1 Na at 3.61 Å", "Se2": "5 Ti (4 at 2.70 and 1 at 2.72 Å)", "Se3": "3 Ti (1 at 2.50 and 2 at 2.55 Å) and 2 Na at 3.52 Å", "Se4": "3 Ti (2 at 2.53 and 1 at 2.62 Å) and 2 Na at 3.34 Å"}, "lowest_mixture_of_other_formulas": [{"formula": "Na2Ti3Se6", "space_group": "C2/m", "share_of_atoms": 0.393, "formation_energy_eV_per_atom": -1.391, "structure_is_from": "Alexandria"}, {"formula": "Ti2Se3", "space_group": "P2_1/m", "share_of_atoms": 0.357, "formation_energy_eV_per_atom": -1.359, "structure_is_from": "OQMD"}, {"formula": "Ti3Se4", "space_group": "P6_3/m", "share_of_atoms": 0.25, "formation_energy_eV_per_atom": -1.366, "structure_is_from": "the Materials Project"}], "energy_above_that_mixture_meV_per_atom": 16}, "structure": {"cell": {"a": 18.872, "b": 3.623, "c": 9.08, "beta": 104.78}, "sites": [["Na", "2a", 0, 0, 0], ["Ti", "2d", 0, 0.5, 0.5], ["Ti", "4i", 0.1488, 0, 0.4812], ["Ti", "4i", 0.2097, 0, 0.8523], ["Se", "4i", 0.0748, 0, 0.6714], ["Se", "4i", 0.2616, 0, 0.3446], ["Se", "4i", 0.3403, 0, 0.0037], ["Se", "4i", 0.4185, 0, 0.6944]], "relaxed_in": "r²SCAN", "before_relaxation": {"source": "a calculated one from the Materials Project", "space_group": "C2/m", "cell": {"a": 18.967, "b": 3.641, "c": 9.041, "beta": 104.93}, "sites": [["Na", "2a", 0, 0, 0], ["Ti", "2d", 0, 0.5, 0.5], ["Ti", "4i", 0.1503, 0, 0.4839], ["Ti", "4i", 0.2096, 0, 0.8513], ["Se", "4i", 0.0745, 0, 0.6713], ["Se", "4i", 0.2614, 0, 0.3444], ["Se", "4i", 0.3397, 0, 0.0038], ["Se", "4i", 0.4179, 0, 0.6938]]}}, "notes_on_the_results": {"notes": ["Through its 10 Se, Na shares faces with 2 Na and 2 Ti, edges with 6 Ti, and corners with 14 Ti. Through its 6 Se, Ti1 shares edges with 4 Na and 6 Ti, and corners with 4 Ti (Ti–Se–Ti 132°). Through its 6 Se, Ti2 shares a face with 1 Ti, edges with 1 Na and 6 Ti, and corners with 3 Na and 4 Ti (Ti–Se–Ti 128 to 130°). Through its 6 Se, Ti3 shares faces with 1 Na and 1 Ti, edges with 4 Ti, and corners with 4 Na and 6 Ti (Ti–Se–Ti 128 to 132°).", "The relaxed crystal is itself among the listed phases, one from the Materials Project, and the Materials Project or the COD lists a sample in its space group.", "The magnetic order is undecided, since the lowest states are too close to rank with confidence."]}, "run_times": {"relaxation_and_ground_state": ["r²SCAN single point (14 atoms, 40 k-points, spin-polarised): 25 s on 4 vCPUs (AMD EPYC).", "r²SCAN single point, 18 runs (light settings): from 10 s (14 atoms, 192 k-points) to 86 s (28 atoms, 96 k-points, spin-polarised) on 16 vCPUs (AMD EPYC), summing to 12 min.", "r²SCAN relaxation, 8 runs (spin-polarised): from 33 s (14 atoms, 144 k-points, 4 steps) to 2.8 min (28 atoms, 216 k-points, 4 steps) on 16 vCPUs (AMD EPYC), summing to 9.0 min.", "r²SCAN single point, 13 runs (spin-polarised, light settings): from 49 s to 6.4 min (both of those: 14 atoms, 192 k-points) on 16 vCPUs (AMD EPYC), summing to 48 min.", "r²SCAN single point with band energies (14 atoms, 432 k-points, bands at 225 k-points, spin-polarised): 78 s on 16 vCPUs (AMD EPYC).", "Together these used 19 vCPU-hours."]}}